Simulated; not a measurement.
{"formula": "Pd6Sn2Se", "space_group": "P-62m", "property": "optical response and colour of a metal", "method": {"name": "r²SCAN", "program": "dft", "known_error": "In our tests on 21 metals, its reflectance near 633 nm missed the measured one by 4 percentage points in the median, but by 19 to 28 in copper, TiN and AuAl₂, and in an earlier test by 38 in VN."}, "notes": ["The spectrum is that of independent particles, without local fields or spin–orbit coupling. The free electrons' damping isn't calculated, but taken as 0.1 eV. The transitions between bands are smeared by 0.1 eV, and their lifetimes, which would smooth peaks and dips, are left out.", "A reflectance is a flat surface's at normal incidence, and the colour is that of its mirror reflection in daylight. They and ε are means over polarisations. The film is free-standing and has that mean ε, and the sunlight is AM1.5G. The sphere is far smaller than the wavelength, and a value for a range is a mean over photon energy.", "The lowest plasmon is taken as the first energy at which ε₁ rises through zero with an ε₂ under 2, or under 5 if that zero is sharp. The strongest peak of energy loss can lie far higher. Over 8 eV ε₁ often grazes zero, so the plasmon can be many eV wide, and another zero could have counted. Its energy hasn't been tested against measurement."], "values": {"unscreened_plasma_energy_of_free_electrons_eV": 4.15, "polarisation_of_plasmon_and_onset": "none, as they are those of the mean ε", "lowest_plasmon_eV": 13.44, "interband_onset_eV": null, "reflectance_percent": {"450 nm": 50, "550 nm": 56, "633 nm": 58, "650 nm": 60}, "permittivity_at_633_nm": {"ε1": -5.6, "ε2": 15}, "interband_ε2": {"0.5 eV": 83, "0.75 eV": 65, "1 eV": 44, "1.25 eV": 31, "1.5 eV": 26, "2 eV": 15, "3 eV": 10, "5 eV": 5.8}, "plasmonic_quality_−ε1/ε2_at_633_nm": 0.38, "colour_CIELAB": {"L*": 79, "a*": -1, "b*": 5, "C*": 5}, "sunlight_absorbed_by_an_opaque_piece_percent": 38, "daylight_through_a_10_nm_film_percent": 29, "width_of_hyperbolic_range_eV": 0.0, "absorption_of_a_small_sphere_in_water_um2_per_um3": {"400 to 700 nm": 21, "700 to 1350 nm": 4.7}, "mean_interband_ε2_from_800_to_2500_nm": 49}, "structure": {"cell": {"a": 7.318, "c": 3.241}, "sites": [["Pd", "3f", 0.2822, 0, 0], ["Pd", "3g", 0.6206, 0, 0.5], ["Sn", "2c", "1/3", "2/3", 0], ["Se", "1b", 0, 0, 0.5]], "relaxed_in": "r²SCAN", "starting_structure": "a calculated one from the Alexandria database"}, "ground_state": {"method": "r²SCAN", "program": "dft", "energy_above_hull_meV_per_atom": 71, "magnetic_order": "none"}, "notes_on_the_results": {"notes": ["The free electrons' plasma energy is 4.15 eV (4.1 across c and 4.2 along c). The mean ε₁ first rises through zero at 0.46 eV, but with an ε₂ of 92 that is too damped to count as a plasmon. The lowest zero that is sharp, or has little loss, is the plasmon at 13.44 eV.", "Up to 8 eV, the mean ε₂ of the transitions between bands has a local peak of 90 at 0.6 eV. It is already over 1 at 0.3 eV, the lowest energy that is looked at, so no onset is given. A clear window, in which it stays under 1 just above the plasmon, is looked for only where the plasmon lies under 5 eV.", "The absorption of a small sphere of it in water has no strong, clear peak between 0.5 and 5 eV, but rises to 64 μm² per μm³ by 5 eV. The sphere's plasmon needs ε₁ near −3.5 and a small ε₂.", "From 3.22 eV to 5.11 eV, ε₁ is negative for one polarisation and positive for another, and that is the widest of several such stretches. But to count as hyperbolic it has to be larger in size than ε₂ in both, and no such range is 0.05 eV wide. Within that stretch it comes nearest at 4.76 eV, where ε is −1.5 + 5.7i across c and 1.5 + 5.8i along c."]}, "run_times": {"this_property": ["r²SCAN single point with independent-particle optics (9 atoms, 468 k-points, 154 bands, k·p interpolation between the k-points): 3.5 min on 4 vCPUs (Intel Xeon)."]}}